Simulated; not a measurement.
{"formula": "Sb2S3", "space_group": "Pnma", "property": "relaxed structure and ground state", "method": {"name": "revTPSS", "program": "VASP 6.6.1", "in_general": "The crystal is relaxed with density functional theory in VASP, a plane-wave PAW code, using revTPSS, a meta-GGA functional, with spin. DFT starts from a learned potential's guess (PET-MAD or PET-OMat) where that lies near the starting structure, and from the starting structure too where the guess goes far. A few collinear magnetic orders are tried wherever a moment survives, and the relaxation keeps the starting symmetry unless such an order lowers it. All this is at 0 K, for perfectly ordered crystals, without zero-point energy, spin–orbit coupling, a Hubbard U or long-range dispersion forces. VASP gives the energies, forces and stresses, and our own optimiser moves the atoms and the cell, with the stress corrected for the finite cutoff.", "caveats": ["In our tests this functional took one or more elements, which it isn't run on, to energies that seem too low by over 0.1 eV per atom. A compound could do the same."]}, "values": {"volume_Å3_per_atom": 24.91, "density_g_per_cm3": 4.53, "formation_energy_eV_per_atom": -0.297, "band_gap_eV": 1.4, "least_direct_gap_eV": 1.48, "magnetic_order": "none"}, "structure": {"cell": {"a": 11.589, "b": 3.835, "c": 11.209}, "sites": [["Sb", "4c", 0.0305, 0.25, 0.1741], ["Sb", "4c", 0.3524, 0.25, 0.9664], ["S", "4c", 0.047, 0.25, 0.6236], ["S", "4c", 0.2052, 0.25, 0.3098], ["S", "4c", 0.3741, 0.25, 0.56]], "relaxed_in": "revTPSS", "starting_structure": "a measured one from the Crystallography Open Database", "before_relaxation": {"space_group": "Pnma", "cell": {"a": 11.314, "b": 3.837, "c": 11.234}, "sites": [["Sb", "4c", 0.0294, 0.25, 0.174], ["Sb", "4c", 0.3506, 0.25, 0.964], ["S", "4c", 0.0498, 0.25, 0.623], ["S", "4c", 0.2078, 0.25, 0.3081], ["S", "4c", 0.3751, 0.25, 0.5612]]}}, "measured": ["Measured at 293 K: a = 11.314 Å, b = 3.837 Å and c = 11.234 Å (Kyono et al., Physics and Chemistry of Minerals, 2002; COD 9007051). The relaxed volume is 2.1% larger. In the measured cell, the relaxed fractional coordinates put every atom within 0.04 Å of its measured place."], "notes_on_the_results": {"notes": ["Relaxed Sb₂S₃: space group Pnma, 20 atoms in the primitive cell, 24.91 Å³ per atom, 4.53 g/cm³", "Neighbours: Sb1 has 6 S (3 at 2.53 to 2.56 and 3 at 3.10 to 3.19 Å) [SbS₃ trigonal pyramid; 1 more S at 3.77 Å]. Sb2 has 5 S (1 at 2.47, 2 at 2.68 and 2 at 2.85 Å) [2 more S at 3.42 Å]. S1 has 5 Sb (1 at 2.47, 2 at 2.85 and 2 at 3.10 Å). S2 has 3 Sb (1 at 2.53 and 2 at 2.68 Å). S3 has 3 Sb (2 at 2.56 and 1 at 3.19 Å, the nearest two 97° apart). The shortest Sb–Sb distance is 3.83 Å.", "The strongest bonds, judged by their lengths, form chains, and the shortest contact between those is Sb–S at 3.19 Å.", "Formation energy: −0.297 eV per atom, from rhombohedral Sb (space group R-3m) and orthorhombic S₈ (space group Fddd).", "Magnetism: no moments survive from a start with parallel spins.", "Band gap (revTPSS): 1.40 eV, indirect, from Γ to a point near k = (0, 0, 0.41). At their nearest, the two edges' k-points lie 0.23 Å⁻¹ apart. The least direct gap is 1.48 eV, at a point near k = (0, 0, 0.2). Here k is in the reciprocal axes of the conventional cell."]}, "run_times": {"this_calculation": ["VASP, revTPSS single point (20 atoms, 12 k-points, spin-polarised, light settings): 13 min on 4 vCPUs (AMD EPYC).", "The learned potential PET-OMat, finite-difference Hessian to precondition DFT's relaxation, 2 runs (20 atoms): 8 to 10 s each on 4 vCPUs (AMD EPYC).", "VASP, revTPSS relaxation, 2 runs (20 atoms): 9.5 min (40 k-points, 3 steps) and 12 min (12 k-points, 6 steps) on 16 vCPUs (AMD EPYC).", "VASP, revTPSS single point with band energies (20 atoms, 20 k-points, bands at 98 k-points): 26 min on 16 vCPUs (AMD EPYC).", "Together these used 14 vCPU-hours."]}}